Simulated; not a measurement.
{"formula": "CaNi2As2", "space_group": "I4/mmm", "property": "phonon-limited electrical resistivity", "method": {"name": "Harmonic phonons and their coupling to the electrons by linear response in r²SCAN, without spin–orbit coupling, and then the Boltzmann equation, whose result our own script scales to the converged plasma energy", "program": "dft", "known_error": "In our tests it gave 0.35 to 1.6 times the measured resistivities of 37 compounds, and typically 0.85 times."}, "notes": ["The mesh of phonons stands for a supercell 11 Å wide. The electrons' smearing of 0.4 eV, with which the phonons were calculated, can hide a weak charge-density wave. For the sums over the Fermi surface, the phonons and their coupling were interpolated onto a much denser mesh.", "The resistivity that is given without an axis is the inverse of the conductivity's mean over directions, the mean free path is a mean too, and the plasma energy a root mean square.", "Spin fluctuations are left out, and if they are strong here they would add to the resistivity.", "In our tests on 20 superconductors, λ in r²SCAN was typically 1.5 times the value inferred from experiment."], "structure": {"cell": {"a": 4.055, "c": 9.935}, "sites": [["Ca", "2a", 0, 0, 0], ["Ni", "4d", 0, 0.5, 0.25], ["As", "4e", 0, 0, 0.3678]], "relaxed_in": "r²SCAN", "starting_structure": "a calculated one from the Materials Project"}, "values": {"resistivity_300K_microohm_cm": 25, "resistivity_by_axis_300K_microohm_cm": {"a": 33, "c": 17}, "resistivity_rise_300K_percent_per_K": 0.35, "resistivity_77K_microohm_cm": 5.0, "resistivity_of_8nm_wire_along_best_of_three_axes_300K_microohm_cm": 26, "current_weighted_mean_free_path_300K_nm": 5.3, "drude_lifetime_300K_fs": 8.2, "electronic_thermal_conductivity_by_wiedemann_franz_300K_W_per_m_K": 29, "plasma_energy_eV": 4.9, "plasma_energy_by_axis_eV": {"a": 4.3, "c": 5.7}, "root_mean_square_fermi_speed_1e6_m_per_s": 0.58, "states_of_both_spins_at_fermi_level_per_eV_per_atom": 0.44, "electron_phonon_coupling_lambda": 0.53, "transport_electron_phonon_coupling": 0.55, "phonon_energy_below_which_half_of_the_transport_coupling_lies_meV": 8.7, "phonon_energy_below_which_half_of_the_resistivity_at_77K_lies_meV": 7.8}, "measured": ["Measured: plasma energy 4.34 eV (single crystal, in the basal plane, 300 K, ab-plane reflectance)."], "ground_state": {"method": "r²SCAN", "program": "dft", "energy_above_hull_meV_per_atom": 0, "magnetic_order": "none"}, "notes_on_the_results": {"notes": ["In μΩ cm, the resistivity is 1207 times the transport coupling, λ_tr, over the square of the plasma energy in eV, times 0.97 for how fully 300 K excites the phonons, and times 0.93 for the rest: the current favours the states that scatter least, and the bands change within kT of the Fermi level. The rise with temperature and the value at 77 K are by Ziman's formula, which at 77 K lay 10 to 80% above the full Boltzmann equation in our tests.", "The wire is a square one along c, the best of three directions at right angles, whose walls scatter every electron diffusely. Wires in other directions may differ: in our two tests on cubic metals, they gave up to 7% more in NiAl, and about twice as much in ReO₃.", "The mean free path isn't scaled to the converged plasma energy, and its convergence with the mesh for the Fermi surface wasn't checked. With an eighth of the points on the mesh for the Fermi surface, the resistivity comes out within 1%, and changes by up to 2% along single directions, and the wire's differs by 19%. The full mesh's density of states is within 3% of the converged one. The phonons' own mesh wasn't refined. At q = (0.5, 0, 0.5) in the reciprocal axes of the cell that is given, where a distortion would double the primitive cell, the phonons are merely interpolated, so an instability there could be missed."]}, "run_times": {"this_property": ["r²SCAN single point, 2 runs (5 atoms): 5 s (128 k-points) and 8 s (1,125 k-points) on 4 vCPUs (AMD EPYC).", "r²SCAN relaxation (5 atoms, 512 k-points, 5 steps): 11 s on 4 vCPUs (AMD EPYC).", "r²SCAN DFPT electron–phonon coupling with its ground state, Boltzmann resistivity and Eliashberg equations (5 atoms, 432 k-points, 16-point q-mesh, 8,192-point fine k- and q-mesh): 47 min on 16 vCPUs (AMD EPYC).", "Together these used 13 vCPU-hours."]}}